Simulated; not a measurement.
{"formula": "Ca2YMg5", "space_group": "I4/mmm", "property": "optical response and colour of a metal", "method": {"name": "r²SCAN", "program": "dft", "known_error": "In our tests on 21 metals, its reflectance near 633 nm missed the measured one by 4 percentage points in the median, but by 19 to 28 in copper, TiN and AuAl₂, and in an earlier test by 38 in VN."}, "notes": ["The spectrum is that of independent particles, without local fields or spin–orbit coupling. The free electrons' damping isn't calculated, but taken as 0.1 eV. The transitions between bands are smeared by 0.1 eV, and their lifetimes, which would smooth peaks and dips, are left out.", "A reflectance is a flat surface's at normal incidence, and the colour is that of its mirror reflection in daylight. They and ε are means over polarisations. The film is free-standing and has that mean ε, and the sunlight is AM1.5G. The sphere is far smaller than the wavelength, and a value for a range is a mean over photon energy. The dip is the lowest clear local minimum from 390 to 750 nm, and its place is only rough.", "The lowest plasmon is taken as the first energy at which ε₁ rises through zero with an ε₂ under 2, or under 5 if that zero is sharp. The strongest peak of energy loss can lie far higher. Over 8 eV ε₁ often grazes zero, so the plasmon can be many eV wide, and another zero could have counted. Its energy hasn't been tested against measurement."], "structure": {"cell": {"a": 5.358, "c": 15.521}, "sites": [["Ca", "4e", 0, 0, 0.254], ["Y", "2a", 0, 0, 0], ["Mg", "2b", 0, 0, 0.5], ["Mg", "8g", 0, 0.5, 0.1143]], "relaxed_in": "r²SCAN", "starting_structure": "a calculated one from the Alexandria database"}, "values": {"unscreened_plasma_energy_of_free_electrons_eV": 4.05, "least_unscreened_plasma_energy_over_polarisations_eV": 3.91, "polarisation_of_plasmon_and_onset": "none, as they are those of the mean ε", "lowest_plasmon_eV": 10.4, "interband_onset_eV": null, "reflectance_percent": {"450 nm": 58, "550 nm": 63, "633 nm": 65, "650 nm": 65}, "permittivity_at_633_nm": {"ε1": -10, "ε2": 15}, "dip_in_reflectance": {"wavelength_nm": 420, "reflectance_percent": 57}, "interband_ε2": {"0.5 eV": 60, "0.75 eV": 36, "1 eV": 31, "1.25 eV": 24, "1.5 eV": 21, "2 eV": 14, "3 eV": 8.0, "5 eV": 3.0}, "plasmonic_quality_−ε1/ε2_at_633_nm": 0.67, "colour_CIELAB": {"L*": 83, "a*": 1, "b*": 4, "C*": 5}, "sunlight_absorbed_by_an_opaque_piece_percent": 34, "daylight_through_a_10_nm_film_percent": 33, "width_of_hyperbolic_range_eV": 0.0, "absorption_of_a_small_sphere_in_water_um2_per_um3": {"400 to 700 nm": 24, "700 to 1350 nm": 5.6}, "mean_interband_ε2_from_800_to_2500_nm": 32}, "ground_state": {"method": "r²SCAN", "program": "dft", "energy_above_hull_meV_per_atom": 62, "magnetic_order": "none"}, "notes_on_the_results": {"notes": ["The free electrons' plasma energy is 4.05 eV (3.9 across c and 4.3 along c). With the transitions between bands, the lowest plasmon lies at 10.40 eV, where the mean ε₁ rises through zero and ε₂, with the free electrons' part, is 0.13.", "The mean ε₂ of the transitions between bands is already over 1 at 0.3 eV, the lowest energy that is looked at, so no onset is given. A clear window, in which it stays under 1 just above the plasmon, is looked for only where the plasmon lies under 5 eV.", "At 633 nm, depending on the polarisation, it reflects 64% across c and 68% along c, a contrast of 4 points.", "The absorption of a small sphere of it in water has no strong, clear peak between 0.5 and 5 eV, but rises to 165 μm² per μm³ by 5 eV. The sphere's plasmon needs ε₁ near −3.5 and a small ε₂."]}, "run_times": {"this_property": ["r²SCAN single point with independent-particle optics (8 atoms, 256 k-points, 118 bands, k·p interpolation between the k-points): 61 s on 4 vCPUs (AMD EPYC)."]}}